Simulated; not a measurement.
{"material": "amorphous Al₆₁Zr₃₉ oxide", "nominal_atomic_percent": {"Al": 22.63, "O": 62.89, "Zr": 14.47}, "how_its_cells_were_made": "The learned potential PET-MAD-S 1.6 cooled 6 melts of about 97 atoms (starting temperature 3300 to 3900 K) at 72 to 86 K/ps, with its pressure corrected to DFT's, to 45% of their starting temperature, and then to 300 K in a few ps. VASP, in r²SCAN+rVV10 without spin, then relaxed each glass's atoms and volume at 0 K. Springs kept the hot anions from pairing. So fast a quench leaves more disorder than a real glass has, and the composition may really crystallise or unmix.", "cell": "Number 5 of 6. One cell's values scatter about the glass's.", "atoms_in_the_cell": {"Al": 22, "O": 61, "Zr": 14}, "structure": {"method": "A learned potential's quench, last relaxed in r²SCAN+rVV10 by our DFT code.", "cubic_cell_side_angstrom": 10.398, "positions_angstrom": {"Al": [[6.64, 1.34, 8.65], [9.34, 3.17, 2.07], [6.7, 9.8, 3.42], [6.31, 5.53, 6.89], [4.8, 0.35, 7.02], [8.32, 0.36, 6.77], [5.65, 7.51, 2.31], [3.16, 2.07, 4.5], [1.74, 0.7, 2.16], [5.95, 6.63, 9.78], [6.47, 8.63, 7.76], [0.42, 2.37, 4.78], [4.81, 4.03, 2.51], [7.06, 2.41, 0.75], [8.1, 4.45, 9.13], [3.16, 4.69, 0.01], [9.82, 10.31, 4.04], [5.83, 9.69, 0.01], [5.94, 2.12, 5.12], [7.37, 5.49, 1.77], [4.87, 0.91, 2.09], [4.95, 3.56, 8.82]], "O": [[4.36, 1.44, 5.66], [9.72, 9.76, 10.11], [3.41, 3.09, 9.72], [8.3, 5.49, 3.3], [1.88, 5.25, 9.35], [6.68, 1.07, 6.54], [0.18, 8.82, 4.56], [1.87, 9.37, 2.22], [4.06, 0.04, 0.43], [1.09, 1.71, 8.41], [10.0, 7.8, 1.94], [6.77, 3.17, 9.37], [4.03, 8.02, 3.0], [7.76, 3.81, 1.57], [2.54, 3.74, 6.94], [6.32, 8.15, 3.96], [0.37, 6.23, 3.87], [9.62, 0.68, 5.63], [9.59, 3.54, 9.23], [2.71, 8.83, 5.19], [2.93, 6.12, 4.35], [7.4, 5.68, 10.28], [8.44, 1.11, 8.35], [7.01, 8.39, 9.76], [1.91, 3.4, 4.19], [1.75, 1.28, 5.35], [4.99, 7.66, 0.54], [3.4, 6.64, 6.86], [3.09, 10.37, 7.62], [6.09, 6.91, 7.99], [8.09, 9.0, 7.08], [2.1, 6.71, 1.74], [7.45, 7.36, 1.83], [0.35, 4.02, 1.55], [5.66, 5.58, 2.31], [4.76, 5.2, 9.75], [6.66, 0.87, 0.0], [10.18, 3.39, 6.17], [7.06, 3.49, 5.25], [5.88, 9.71, 1.87], [5.51, 5.99, 5.41], [8.87, 1.78, 1.06], [5.3, 9.07, 6.36], [3.29, 1.23, 2.89], [6.05, 1.0, 3.7], [3.26, 4.34, 1.73], [0.45, 5.81, 7.16], [4.53, 3.42, 4.2], [0.65, 8.44, 7.35], [2.47, 8.26, 9.5], [5.45, 2.57, 1.63], [5.16, 4.27, 7.23], [7.96, 5.09, 7.45], [1.48, 1.15, 0.48], [8.58, 6.63, 5.52], [0.39, 1.1, 3.21], [4.88, 1.8, 8.32], [8.4, 9.63, 3.4], [9.51, 3.17, 3.81], [5.71, 10.01, 8.54], [9.54, 6.91, 9.21]], "Zr": [[9.38, 7.25, 7.26], [3.66, 4.81, 5.76], [8.67, 4.51, 5.16], [8.91, 8.07, 0.27], [3.04, 8.31, 0.95], [1.59, 9.96, 6.34], [1.72, 7.78, 3.61], [4.54, 7.73, 5.06], [1.96, 6.9, 8.15], [2.93, 1.19, 9.35], [1.52, 4.9, 2.8], [8.88, 7.42, 3.55], [9.95, 1.28, 9.81], [0.79, 3.84, 7.88]]}}, "density": {"method": "The volume that VASP's r²SCAN+rVV10 gave after the learned potential's quench.", "known_error": "It was 4% from the measured density (root mean square) in 45 oxide glasses and dense films.", "g_per_cm3": 4.2}, "thermal_conductivity": {"method": "Calculated by the harmonic theory of Allen and Feldman, in r²SCAN+rVV10 without spin, by our plane-wave PAW DFT code. That relaxed the cell's atoms again at its volume, to 0.003 eV/Å, and found its force constants by perturbation theory, at 500 eV and Γ. They were interpolated to 4×4×4 wavevectors, with the long-ranged forces of the Born charges. A mode's diffusivity sums its couplings to the others by the heat flux, and we gave that sum's delta function a Gaussian's standard deviation of 1.4 meV, which is four spacings of the lower half of the modes. The modes have Bose–Einstein statistics, and the structure is frozen at every temperature. Anharmonicity, the long free paths of sound waves, any electrons' heat and a film's interfaces are left out.", "known_error": "It usually reads low, and it failed its check on films. For about 55 bulk oxide glasses at room temperature, it gave a median 0.8 of the measured value, and 0.65 to 1.1 for eight in ten. About a quarter of those were measured as diffusivities, which we multiplied by our own heat capacities. For 19 oxide and nitride films the median was 0.8 too, but that range was 0.5 to 1.6, and it predicted the changes between one laboratory's films no better than assuming none. In–Zn and In–Ga–Zn oxides read 0.45 to 0.75, and no oxide of Hf or Zr could be checked. Other temperatures are nearly unchecked, and the cold values can be much lower still, as Si₃N₄'s was at 100 K.", "at_300_k_w_per_m_k": 1.17, "along_x_y_and_z_at_300_k_w_per_m_k": [1.12, 1.21, 1.17], "by_temperature_w_per_m_k": {"100 K": 0.474, "150 K": 0.725, "200 K": 0.919, "250 K": 1.06, "300 K": 1.17, "400 K": 1.3, "500 K": 1.38, "600 K": 1.43}}, "dielectric_response": {"method": "Perturbation theory in r²SCAN+rVV10 by our DFT code, on a shifted 2×2×2 mesh, with the ions' part from the harmonic modes at Γ. One soft mode can dominate that part in a cell.", "known_error": "These weren't themselves checked against measurements. In 356 oxide cells both constants were a median 2% above those of a method in VASP, whose static constant erred by about 25% against measured oxides. That one was 1.6 to 1.8 times too high for five of nine films with much La or Zr, and only 0.4 to 0.6 of the four highest measured constants, those of Nb₂O₅, SrTa₂O₆, LaLuO₃ and a bismuth borate.", "electronic_dielectric_constant": 3.59, "static_dielectric_constant": 14.3, "mean_born_charges_e": {"Al": 2.96, "O": -2.17, "Zr": 4.83}}, "run_times": ["r²SCAN+rVV10 relaxation, perturbation theory with a field and Allen–Feldman sums in our DFT code (97 atoms): 482 s on 16 vCPUs (AMD EPYC)."]}